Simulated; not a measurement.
{"formula": "Ni2FeO4", "space_group": "Fd-3m", "property": "optical response and colour of a metal", "method": {"name": "r²SCAN+U (U = 2.4 eV on Ni and 2.5 eV on Fe)", "program": "dft", "known_error": "In our tests on 21 metals, its reflectance near 633 nm missed the measured one by 4 percentage points in the median, but by 19 to 28 in copper, TiN and AuAl₂, and in an earlier test by 38 in VN."}, "notes": ["The spectrum is that of independent particles, without local fields or spin–orbit coupling. The free electrons' damping isn't calculated, but taken as 0.1 eV. The transitions between bands are smeared by 0.1 eV, and their lifetimes, which would smooth peaks and dips, are left out.", "A reflectance is a flat surface's at normal incidence, and the colour is that of its mirror reflection in daylight. They and ε are means over polarisations. The film is free-standing and has that mean ε, and the sunlight is AM1.5G. The sphere is far smaller than the wavelength, and a value for a range is a mean over photon energy. The dip is the lowest clear local minimum from 390 to 750 nm, and its place is only rough.", "These are the figures of the magnetic order that is given, and can change much with that order. The plasma energy and colour can be far off if the moments are false.", "The lowest plasmon is taken as the first energy at which ε₁ rises through zero with an ε₂ under 2, or under 5 if that zero is sharp. The strongest peak of energy loss can lie far higher.", "The remaining notes are on the crystal's structure and ground state.", "r²SCAN+U can choose the wrong magnetic order, or give one to a crystal that really has none."], "caution": "The crystal's structure or ground state is in some doubt; see the notes after the results.", "structure": {"origin_choice": 2, "cell": {"a": 8.258}, "sites": [["Ni", "16c", 0, 0, 0], ["Fe", "8b", 0.375, 0.375, 0.375], ["O", "32e", 0.2419, 0.2419, 0.2419]], "relaxed_in": "r²SCAN+U (U = 2.4 eV on Ni and 2.5 eV on Fe)", "starting_structure": "a calculated one from the Materials Project"}, "values": {"unscreened_plasma_energy_of_free_electrons_eV": 1.8, "lowest_plasmon_eV": 1.32, "interband_onset_eV": null, "width_of_clear_window_above_plasmon_eV": 0.29, "reflectance_percent": {"450 nm": 17, "550 nm": 22, "633 nm": 15, "650 nm": 17}, "permittivity_at_633_nm": {"ε1": 3.4, "ε2": 2.6}, "dip_in_reflectance": {"wavelength_nm": 620, "reflectance_percent": 13}, "interband_ε2": {"0.5 eV": 19, "0.75 eV": 15, "1 eV": 3.7, "1.25 eV": 0.93, "1.5 eV": 0.17, "2 eV": 2.0, "3 eV": 2.8, "5 eV": 5.2}, "colour_CIELAB": {"L*": 51, "a*": -9, "b*": 3, "C*": 9}, "sunlight_absorbed_by_an_opaque_piece_percent": 71, "daylight_through_a_10_nm_film_percent": 70, "absorption_of_a_small_sphere_in_water_um2_per_um3": {"400 to 700 nm": 10, "700 to 1350 nm": 15}, "mean_interband_ε2_from_800_to_2500_nm": 6.7}, "ground_state": {"method": "r²SCAN+U", "program": "dft", "energy_above_hull_meV_per_atom": 14, "magnetic_order": "ferrimagnetic"}, "notes_on_the_results": {"notes": ["With the transitions between bands, the lowest plasmon lies at 1.32 eV, where the mean ε₁ rises through zero and ε₂, with the free electrons' part, is 0.48.", "Up to 8 eV, the mean ε₂ of the transitions between bands has 5 peaks, of which the lowest in energy and the most prominent are 3.4 at 1.8 eV, 6.3 at 3.5 eV, 5.9 at 4.7 eV and 4.5 at 6.3 eV. It is already over 1 at 0.3 eV, the lowest energy that is looked at, so no onset is given. But it falls under 1 higher up. Counting only energies below 5 eV, it stays there longest from 1.25 eV, and that stretch ends at 1.61 eV. It stays under 1 from the plasmon up to 1.61 eV, which is a clear window of 0.29 eV.", "Between 0.5 and 5 eV, a small sphere of it in water absorbs with its most prominent peak at 1.17 eV, where its cross-section for each volume is 49 μm² per μm³ and ε is −2.6 + 2.1i. The sphere's plasmon needs ε₁ near −3.5 and a small ε₂.", "The remaining notes are on the crystal's structure and ground state.", "The Fe ions lie on a symmetry axis and, by a rough count from the net moment, may have their d level partly filled, and no run started from a Jahn–Teller distortion that alternates from ion to ion. So r²SCAN+U could have missed a gap that needs such a distortion, or an order of the orbitals or charges.", "The crystal comes out as a metal with its U, which suits insulators: a U favours moments, and an order of charges or orbitals that would open a gap can be missed."]}, "run_times": {"this_property": ["r²SCAN+U single point with independent-particle optics (14 atoms, 9×9×9 k-mesh, 78 empty bands, spin-polarised): 15 min on 4 vCPUs (AMD EPYC)."]}}